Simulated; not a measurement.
{"series": "Monolayers with Ge as an adatom", "what_changes": "the host", "about": "These values are gathered from the members' own records, and the series may have further members that aren't given here. A pair of members is compared in the methods that have both. The methods disagree on it if two put it in opposite orders, each by more than any stated margin, and it's otherwise too close to tell if one is within that margin. Signs are counted likewise. A percentage is null where the mean size is within the margin. Agreement between methods doesn't show that they're right.", "quantities": [{"quantity": "the neutral defect's formation energy, with every element from its own phase, in eV", "methods_and_checks": ["Plane-wave DFT, of single defects or pairs in free-standing monolayers, in cells of 72 to 252 sites at Γ, with no spin–orbit coupling. Each charge's lowest shape and spin was searched for, and charged cells are corrected to a lone defect. HSE06, r²SCAN+rVV10 and rev-vdW-DF2 are relaxed on their own lattices. The screened hybrid, whose exact exchange follows the sheet's screening, is a single point on HSE06's structure. X_Y is X on a site of Y, v a vacancy, ad an adatom and i an interstitial. The levels missed their lab check, by about 15% of the gap against 12 that were measured on substrates, and ordered those no better than chance. HSE06's type of doping was right in 24 of 26 cases. No formation energy was checked against a measurement."], "members": [{"member": "Ge_ad in MoS₂", "HSE06": 2.79, "r²SCAN+rVV10": 2.71, "rev-vdW-DF2": 2.48}, {"member": "Ge_ad in WS₂", "HSE06": 2.96, "r²SCAN+rVV10": 2.89, "rev-vdW-DF2": 2.66}, {"member": "Ge_ad in WSe₂", "HSE06": 2.98, "r²SCAN+rVV10": 2.96, "rev-vdW-DF2": 2.74}, {"member": "Ge_ad in MoSe₂", "HSE06": 2.86, "r²SCAN+rVV10": 2.82, "rev-vdW-DF2": 2.6}, {"member": "Ge_ad in MoTe₂", "HSE06": 2.74, "r²SCAN+rVV10": 2.73, "rev-vdW-DF2": 2.54}, {"member": "Ge_ad in h-BN", "HSE06": 3.37, "r²SCAN+rVV10": 3.39, "rev-vdW-DF2": 3.18}, {"member": "Ge_ad in InSe", "note": "In HSE06 the neutral adatom has moved one of the sheet's atoms 1.3 Å off its site, so this isn't a plain adatom's value. At the charge 0 the same atoms were 0.2 eV lower as another defect, in HSE06, which isn't counted.", "HSE06": 2.66, "r²SCAN+rVV10": 2.79, "rev-vdW-DF2": 2.28}, {"member": "Ge_ad in phosphorene", "note": "In HSE06 the neutral adatom has moved one of the sheet's atoms 1.2 Å off its site, so this isn't a plain adatom's value.", "HSE06": 1.57, "r²SCAN+rVV10": 1.66, "rev-vdW-DF2": 1.35}, {"member": "Ge_ad in HfS₂", "note": "The defect overlaps its images, so this value depends on the cell's size. In r²SCAN+rVV10 it moves by +0.14 eV from Γ to the zone's boundary.", "HSE06": 2.04, "r²SCAN+rVV10": 1.97, "rev-vdW-DF2": 1.4}, {"member": "Ge_ad in PtSe₂", "note": "The defect overlaps its images, so this value depends on the cell's size. In r²SCAN+rVV10 it moves by +0.20 eV from Γ to the zone's boundary.", "HSE06": 1.55, "r²SCAN+rVV10": 1.6, "rev-vdW-DF2": 1.26}, {"member": "Ge_ad in SnS₂", "note": "The defect overlaps its images, so this value depends on the cell's size. In r²SCAN+rVV10 it moves by +0.22 eV from Γ to the zone's boundary. At the charge 0, r²SCAN+rVV10 has another shape or spin than HSE06, and rev-vdW-DF2 starts from that.", "HSE06": 1.35, "r²SCAN+rVV10": 1.39, "rev-vdW-DF2": 0.63}, {"member": "Ge_ad in GeS", "HSE06": 1.62, "r²SCAN+rVV10": 1.71, "rev-vdW-DF2": 1.49}, {"member": "Ge_ad in GeSe", "note": "At the charge 0 the same atoms were 0.1 eV lower as another defect, in HSE06, which isn't counted.", "HSE06": 1.57, "r²SCAN+rVV10": 1.65, "rev-vdW-DF2": 1.61}], "agreement": {"margin": 0.1, "all methods": {"on_each_member's_sign": {"agree": 13, "disagree": 0}, "on_each_pair's_order": {"agree": 60, "disagree": 1, "too_close_to_tell": 17}}, "r²SCAN+rVV10 against HSE06": {"on_each_member's_sign": {"agree": 13, "disagree": 0}, "on_each_pair's_order": {"agree": 63, "disagree": 0, "too_close_to_tell": 15}, "mean_difference": 0.0162, "mean_absolute_difference_as_percent_of_the_mean_size": 2.6, "mean_absolute_difference_in_changes_between_members_as_percent_of_their_mean_size": 10.2}, "rev-vdW-DF2 against HSE06": {"on_each_member's_sign": {"agree": 13, "disagree": 0}, "on_each_pair's_order": {"agree": 63, "disagree": 1, "too_close_to_tell": 14}, "mean_difference": -0.295, "mean_absolute_difference_as_percent_of_the_mean_size": 13.0, "mean_absolute_difference_in_changes_between_members_as_percent_of_their_mean_size": 26.5}}}, {"quantity": "the (+1/0) level, in eV above the middle of each method's own gap", "methods_and_checks": ["Plane-wave DFT, of single defects or pairs in free-standing monolayers, in cells of 72 to 252 sites at Γ, with no spin–orbit coupling. Each charge's lowest shape and spin was searched for, and charged cells are corrected to a lone defect. HSE06, r²SCAN+rVV10 and rev-vdW-DF2 are relaxed on their own lattices. The screened hybrid, whose exact exchange follows the sheet's screening, is a single point on HSE06's structure. X_Y is X on a site of Y, v a vacancy, ad an adatom and i an interstitial. The levels missed their lab check, by about 15% of the gap against 12 that were measured on substrates, and ordered those no better than chance. HSE06's type of doping was right in 24 of 26 cases. No formation energy was checked against a measurement."], "members": [{"member": "Ge_ad in MoS₂", "note": "HSE06's gap is 2.22 eV.", "HSE06": 0.09, "screened hybrid": 0.01, "r²SCAN+rVV10": 0.0, "rev-vdW-DF2": 0.0}, {"member": "Ge_ad in WS₂", "note": "HSE06's gap is 2.36 eV.", "HSE06": -0.19, "screened hybrid": -0.26, "r²SCAN+rVV10": -0.26, "rev-vdW-DF2": -0.26}, {"member": "Ge_ad in WSe₂", "note": "HSE06's gap is 2.08 eV.", "HSE06": -0.4, "screened hybrid": -0.45, "r²SCAN+rVV10": -0.42, "rev-vdW-DF2": -0.4}, {"member": "Ge_ad in MoSe₂", "note": "HSE06's gap is 1.98 eV.", "HSE06": -0.13, "screened hybrid": -0.18, "r²SCAN+rVV10": -0.15, "rev-vdW-DF2": -0.15}, {"member": "Ge_ad in MoTe₂", "note": "HSE06's gap is 1.57 eV. At the charge +1, r²SCAN+rVV10 has another shape or spin than HSE06, and rev-vdW-DF2 starts from that.", "HSE06": -0.18, "screened hybrid": -0.23, "r²SCAN+rVV10": -0.17, "rev-vdW-DF2": -0.1}, {"member": "Ge_ad in h-BN", "note": "HSE06's gap is 5.67 eV.", "HSE06": -1.62, "screened hybrid": -1.52, "r²SCAN+rVV10": -1.93, "rev-vdW-DF2": -1.6}, {"member": "Ge_ad in InSe", "note": "HSE06's gap is 2.27 eV. In HSE06 the neutral adatom has moved one of the sheet's atoms 1.3 Å off its site, so this level may join two forms. At the charge 0 the same atoms were 0.2 eV lower as another defect, in HSE06, which isn't counted.", "HSE06": 0.25, "screened hybrid": 0.27, "r²SCAN+rVV10": 0.21, "rev-vdW-DF2": 0.16}, {"member": "Ge_ad in phosphorene", "note": "HSE06's gap is 1.60 eV. In HSE06 the neutral adatom has moved one of the sheet's atoms 1.2 Å off its site, so this level may join two forms.", "HSE06": -0.51, "screened hybrid": -0.41, "r²SCAN+rVV10": -0.39, "rev-vdW-DF2": -0.39}, {"member": "Ge_ad in HfS₂", "note": "HSE06's gap is 2.18 eV. In rev-vdW-DF2 a carrier spreads over the cell, unlike in HSE06.", "HSE06": 0.59, "screened hybrid": 0.55, "r²SCAN+rVV10": 0.49, "rev-vdW-DF2": 0.35}, {"member": "Ge_ad in PtSe₂", "note": "HSE06's gap is 1.98 eV.", "HSE06": -0.49, "screened hybrid": -0.42, "r²SCAN+rVV10": -0.43, "rev-vdW-DF2": -0.45}, {"member": "Ge_ad in SnS₂", "note": "HSE06's gap is 2.52 eV. The defect overlaps its images, so this value depends on the cell's size. In r²SCAN+rVV10 it moves by +0.14 eV from Γ to the zone's boundary. At the charge 0, r²SCAN+rVV10 has another shape or spin than HSE06, and rev-vdW-DF2 starts from that.", "HSE06": 0.38, "screened hybrid": 0.33, "r²SCAN+rVV10": 0.36, "rev-vdW-DF2": 0.18}, {"member": "Ge_ad in GeS", "note": "HSE06's gap is 2.46 eV.", "HSE06": -0.41, "screened hybrid": -0.38, "r²SCAN+rVV10": -0.41, "rev-vdW-DF2": -0.39}, {"member": "Ge_ad in GeSe", "note": "HSE06's gap is 1.91 eV. At the charge 0 the same atoms were 0.1 eV lower as another defect, in HSE06, which isn't counted.", "HSE06": -0.47, "screened hybrid": -0.47, "r²SCAN+rVV10": -0.46, "rev-vdW-DF2": -0.47}], "agreement": {"margin": 0.1, "all methods": {"on_each_member's_sign": {"agree": 11, "disagree": 0, "too_close_to_tell": 2}, "on_each_pair's_order": {"agree": 63, "disagree": 0, "too_close_to_tell": 15}}, "screened hybrid against HSE06": {"on_each_member's_sign": {"agree": 12, "disagree": 0, "too_close_to_tell": 1}, "on_each_pair's_order": {"agree": 64, "disagree": 0, "too_close_to_tell": 14}, "mean_difference": -0.00538, "mean_absolute_difference_as_percent_of_the_mean_size": 12.4, "mean_absolute_difference_in_changes_between_members_as_percent_of_their_mean_size": 12.3}, "r²SCAN+rVV10 against HSE06": {"on_each_member's_sign": {"agree": 12, "disagree": 0, "too_close_to_tell": 1}, "on_each_pair's_order": {"agree": 65, "disagree": 0, "too_close_to_tell": 13}, "mean_difference": -0.0362, "mean_absolute_difference_as_percent_of_the_mean_size": 15.2, "mean_absolute_difference_in_changes_between_members_as_percent_of_their_mean_size": 17.7}, "rev-vdW-DF2 against HSE06": {"on_each_member's_sign": {"agree": 11, "disagree": 0, "too_close_to_tell": 2}, "on_each_pair's_order": {"agree": 63, "disagree": 0, "too_close_to_tell": 15}, "mean_difference": -0.0331, "mean_absolute_difference_as_percent_of_the_mean_size": 17.3, "mean_absolute_difference_in_changes_between_members_as_percent_of_their_mean_size": 19.9}}}, {"quantity": "the (0/-1) level, in eV above the middle of each method's own gap", "methods_and_checks": ["Plane-wave DFT, of single defects or pairs in free-standing monolayers, in cells of 72 to 252 sites at Γ, with no spin–orbit coupling. Each charge's lowest shape and spin was searched for, and charged cells are corrected to a lone defect. HSE06, r²SCAN+rVV10 and rev-vdW-DF2 are relaxed on their own lattices. The screened hybrid, whose exact exchange follows the sheet's screening, is a single point on HSE06's structure. X_Y is X on a site of Y, v a vacancy, ad an adatom and i an interstitial. The levels missed their lab check, by about 15% of the gap against 12 that were measured on substrates, and ordered those no better than chance. HSE06's type of doping was right in 24 of 26 cases. No formation energy was checked against a measurement."], "members": [{"member": "Ge_ad in MoS₂", "note": "HSE06's gap is 2.22 eV. At the charge -1 the carrier is lower when spread over the cell in HSE06 and r²SCAN+rVV10, where a higher state that holds it is counted.", "HSE06": 1.58, "screened hybrid": 1.58, "r²SCAN+rVV10": 1.43, "rev-vdW-DF2": 1.22}, {"member": "Ge_ad in WS₂", "note": "No such level was found in or near the gap."}, {"member": "Ge_ad in WSe₂", "note": "HSE06's gap is 2.08 eV.", "HSE06": 1.33, "screened hybrid": 1.3, "rev-vdW-DF2": 1.02}, {"member": "Ge_ad in MoSe₂", "note": "HSE06's gap is 1.98 eV. In HSE06 and the screened hybrid the perfect sheet's own level for trapped electrons is deeper than this one or within 0.2 eV of it, so in this step the defect holds them little better, if at all. At the charge -1, r²SCAN+rVV10 has another shape or spin than HSE06, and rev-vdW-DF2 starts from that. At the charge -1 the carrier is lower when spread over the cell in r²SCAN+rVV10, where a higher state that holds it is counted.", "HSE06": 1.21, "screened hybrid": 1.23, "r²SCAN+rVV10": 1.23, "rev-vdW-DF2": 0.98}, {"member": "Ge_ad in MoTe₂", "note": "HSE06's gap is 1.57 eV. In HSE06 and the screened hybrid the perfect sheet's own level for trapped electrons is deeper than this one or within 0.2 eV of it, so in this step the defect holds them little better, if at all.", "HSE06": 0.78, "screened hybrid": 0.87, "r²SCAN+rVV10": 0.82}, {"member": "Ge_ad in h-BN", "note": "HSE06's gap is 5.67 eV.", "HSE06": 2.13, "screened hybrid": 2.32, "r²SCAN+rVV10": 1.79, "rev-vdW-DF2": 1.99}, {"member": "Ge_ad in InSe", "note": "HSE06's gap is 2.27 eV. In HSE06 the neutral adatom has moved one of the sheet's atoms 1.3 Å off its site, so this isn't a plain adatom's value. At the charge 0 the same atoms were 0.2 eV lower as another defect, in HSE06, which isn't counted. At the charge -1 the same atoms were 0.5 eV lower as another defect, in HSE06, which isn't counted.", "HSE06": 1.07, "screened hybrid": 1.0, "r²SCAN+rVV10": 0.87, "rev-vdW-DF2": 0.99}, {"member": "Ge_ad in phosphorene", "note": "HSE06's gap is 1.60 eV. In HSE06 the neutral adatom has moved one of the sheet's atoms 1.2 Å off its site, so this level may join two forms.", "HSE06": 1.27, "screened hybrid": 1.15}, {"member": "Ge_ad in HfS₂", "note": "HSE06's gap is 2.18 eV. At the charge -1, r²SCAN+rVV10 has another shape or spin than HSE06, and rev-vdW-DF2 starts from that. At the charge -1 the carrier is lower when spread over the cell in HSE06 and r²SCAN+rVV10, where a higher state that holds it is counted.", "HSE06": 1.31, "screened hybrid": 1.39, "r²SCAN+rVV10": 1.43}, {"member": "Ge_ad in PtSe₂", "note": "HSE06's gap is 1.98 eV.", "HSE06": 0.88, "screened hybrid": 0.84, "r²SCAN+rVV10": 0.77, "rev-vdW-DF2": 0.77}, {"member": "Ge_ad in SnS₂", "note": "No such level was found in or near the gap."}, {"member": "Ge_ad in GeS", "note": "HSE06's gap is 2.46 eV. At the charge -1, r²SCAN+rVV10 has another shape or spin than HSE06, and rev-vdW-DF2 starts from that.", "HSE06": 1.01, "screened hybrid": 0.97, "r²SCAN+rVV10": 0.9, "rev-vdW-DF2": 0.81}, {"member": "Ge_ad in GeSe", "note": "HSE06's gap is 1.91 eV. At the charge 0 the same atoms were 0.1 eV lower as another defect, in HSE06, which isn't counted.", "HSE06": 0.71, "screened hybrid": 0.65, "r²SCAN+rVV10": 0.65, "rev-vdW-DF2": 0.49}], "agreement": {"margin": 0.1, "all methods": {"on_each_member's_sign": {"agree": 11, "disagree": 0}, "on_each_pair's_order": {"agree": 39, "disagree": 0, "too_close_to_tell": 16}}, "screened hybrid against HSE06": {"on_each_member's_sign": {"agree": 11, "disagree": 0}, "on_each_pair's_order": {"agree": 45, "disagree": 0, "too_close_to_tell": 10}, "mean_difference": 0.00182, "mean_absolute_difference_as_percent_of_the_mean_size": 5.6, "mean_absolute_difference_in_changes_between_members_as_percent_of_their_mean_size": 22.2}, "r²SCAN+rVV10 against HSE06": {"on_each_member's_sign": {"agree": 9, "disagree": 0}, "on_each_pair's_order": {"agree": 28, "disagree": 0, "too_close_to_tell": 8}, "mean_difference": -0.0878, "mean_absolute_difference_as_percent_of_the_mean_size": 10.8, "mean_absolute_difference_in_changes_between_members_as_percent_of_their_mean_size": 32.3}, "rev-vdW-DF2 against HSE06": {"on_each_member's_sign": {"agree": 8, "disagree": 0}, "on_each_pair's_order": {"agree": 23, "disagree": 0, "too_close_to_tell": 5}, "mean_difference": -0.206, "mean_absolute_difference_as_percent_of_the_mean_size": 16.6, "mean_absolute_difference_in_changes_between_members_as_percent_of_their_mean_size": 22.4}}}]}